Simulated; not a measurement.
{"formula": "YSc3Zn4", "space_group": "P4/mmm", "property": "electric field gradients and quadrupole couplings", "method": {"name": "r²SCAN", "program": "dft", "known_error": "In our tests on 74 crystals, 83 quadrupole couplings of various elements lay typically 10% from the measured ones, and within 25% four times in five, though small ones can be far off."}, "notes": ["The gradients are for atoms at rest. Vzz is the tensor's principal value of largest size. A coupling is the size of eQVzz/h, for the isotope's tabulated quadrupole moment Q (Stone, IAEA, INDC(NDS)-0833, 2021). A site's number counts its element's sites in the structure's order."], "caution": "Some of these results are doubtful; see the notes after them.", "structure": {"cell": {"a": 4.794, "c": 6.795}, "sites": [["Y", "1a", 0, 0, 0], ["Sc", "1b", 0, 0, 0.5], ["Sc", "1c", 0.5, 0.5, 0], ["Sc", "1d", 0.5, 0.5, 0.5], ["Zn", "4i", 0, 0.5, 0.2669]], "relaxed_in": "r²SCAN", "starting_structure": "a calculated one from the Alexandria database"}, "values": {"sites": {"Y": {"Vzz_1e21_V_per_m2": -2.1, "asymmetry": 0.0}, "Sc1": {"Vzz_1e21_V_per_m2": 0.51, "asymmetry": 0.0, "Vzz_axis": "along c", "isotope": "45Sc", "quadrupole_coupling_size_MHz": 2.71, "highest_NQR_line_MHz": 0.581}, "Sc2": {"Vzz_1e21_V_per_m2": -0.58, "asymmetry": 0.0, "Vzz_axis": "along c", "isotope": "45Sc", "quadrupole_coupling_size_MHz": 3.08, "highest_NQR_line_MHz": 0.66}, "Sc3": {"Vzz_1e21_V_per_m2": 0.98, "asymmetry": 0.0, "Vzz_axis": "along c", "isotope": "45Sc", "quadrupole_coupling_size_MHz": 5.19, "highest_NQR_line_MHz": 1.11}, "Zn": {"Vzz_1e21_V_per_m2": -0.36, "asymmetry": 0.56, "isotope": "67Zn", "quadrupole_coupling_size_MHz": 1.08, "highest_NQR_line_MHz": 0.306}}}, "ground_state": {"method": "r²SCAN", "program": "dft", "energy_above_hull_meV_per_atom": 14, "magnetic_order": "none"}, "notes_on_the_results": {"notes": ["At Y and Zn, a coarser mesh of k-points may change the gradient by up to a quarter, or by 0.04 × 10²¹ V/m² where it is small."]}, "run_times": {"this_property": ["r²SCAN single point with electric field gradients (8 atoms, 2,592 k-points): 14 s on 16 vCPUs (AMD EPYC).", "r²SCAN single point with electric field gradients (8 atoms, 1,210 k-points): 26 s on 4 vCPUs (AMD EPYC).", "Together these used 5.5 vCPU-minutes."]}}